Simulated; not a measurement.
{"series": "Ions by the loss of CO from Mo(C6H6)(CO)ₙ, in the gas", "what_changes": "the number of CO ligands, n", "about": "These values are gathered from the members' own records, and the series may have further members that aren't given here. A pair of members is compared in the methods that have both. The methods disagree on it if two put it in opposite orders, each by more than any stated margin, and it's otherwise too close to tell if one is within that margin. Signs are counted likewise. A percentage is null where the mean size is within the margin. Agreement between methods doesn't show that they're right.", "quantities": [{"quantity": "the threshold at 0 K of dissociative ionisation, in eV", "methods_and_checks": ["A threshold is the least energy that an electron has to bring for the parts at rest, with no barrier or resonance calculated, and a negative one means that the step gives out energy. Single points in PySCF, in a triple-zeta basis with diffuse functions (quadruple zeta for CCSD(T)), on ωB97X-D3(BJ) structures, with a shared spin–orbit shift and, unless the value is vertical, zero-point energy. A member may never have been made. Each ion has the lowest form that any start reached. Other isomers weren't searched for, and may lie lower. The check that follows covers only the members that are marked as within it. On 16 measured thresholds of dissociative ionisation (of halomethanes, three hydrides and three carbonyls), ωB97M-V is off by a mean of 0.25 eV (2.1%), which passes the limit of 3% that was set beforehand, as do its trends."], "members": [{"member": "e⁻ + Mo(C6H6)(CO) → Mo(C6H6)⁺ + CO + 2 e⁻", "ωB97M-V": 7.69, "PBE0-D3(BJ)": 7.99, "r²SCAN-D4": 8.24, "B2GP-PLYP-D3(BJ)": 8.1, "CCSD(T)": 7.96}, {"member": "e⁻ + Mo(C6H6)(CO)2 → Mo(C6H6)(CO)⁺ + CO + 2 e⁻", "note": "ωB97M-V lies 0.47 eV outside the other functionals' range for this value, so the main value is unsure. In smaller compounds of transition metals where it did so, CCSD(T) usually lay towards the others.", "ωB97M-V": 8.15, "PBE0-D3(BJ)": 8.62, "r²SCAN-D4": 8.84, "B2GP-PLYP-D3(BJ)": 8.8}, {"member": "e⁻ + Mo(C6H6)(CO)3 → Mo(C6H6)(CO)2⁺ + CO + 2 e⁻", "note": "ωB97M-V lies 0.54 eV outside the other functionals' range for this value, so the main value is unsure. In smaller compounds of transition metals where it did so, CCSD(T) usually lay towards the others.", "ωB97M-V": 8.68, "PBE0-D3(BJ)": 9.22, "r²SCAN-D4": 9.43, "B2GP-PLYP-D3(BJ)": 9.4}], "agreement": {"margin": 0.05, "all methods": {"on_each_member's_sign": {"agree": 3, "disagree": 0}, "on_each_pair's_order": {"agree": 3, "disagree": 0}}, "PBE0-D3(BJ) against ωB97M-V": {"on_each_member's_sign": {"agree": 3, "disagree": 0}, "on_each_pair's_order": {"agree": 3, "disagree": 0}, "mean_difference": 0.437, "mean_absolute_difference_as_percent_of_the_mean_size": 5.3, "mean_absolute_difference_in_changes_between_members_as_percent_of_their_mean_size": 24.2}, "r²SCAN-D4 against ωB97M-V": {"on_each_member's_sign": {"agree": 3, "disagree": 0}, "on_each_pair's_order": {"agree": 3, "disagree": 0}, "mean_difference": 0.663, "mean_absolute_difference_as_percent_of_the_mean_size": 8.1, "mean_absolute_difference_in_changes_between_members_as_percent_of_their_mean_size": 20.2}, "B2GP-PLYP-D3(BJ) against ωB97M-V": {"on_each_member's_sign": {"agree": 3, "disagree": 0}, "on_each_pair's_order": {"agree": 3, "disagree": 0}, "mean_difference": 0.593, "mean_absolute_difference_as_percent_of_the_mean_size": 7.3, "mean_absolute_difference_in_changes_between_members_as_percent_of_their_mean_size": 31.3}}}, {"quantity": "the threshold at 0 K of dissociative attachment, with the electron on what remains, in eV", "methods_and_checks": ["A threshold is the least energy that an electron has to bring for the parts at rest, with no barrier or resonance calculated, and a negative one means that the step gives out energy. Single points in PySCF, in a triple-zeta basis with diffuse functions (quadruple zeta for CCSD(T)), on ωB97X-D3(BJ) structures, with a shared spin–orbit shift and, unless the value is vertical, zero-point energy. A member may never have been made. Each ion has the lowest form that any start reached. Other isomers weren't searched for, and may lie lower. Thresholds of attachment aren't checked against measurements."], "members": [{"member": "e⁻ + Mo(C6H6)(CO) → Mo(C6H6)⁻ + CO", "ωB97M-V": 1.45, "PBE0-D3(BJ)": 1.67, "r²SCAN-D4": 1.83, "B2GP-PLYP-D3(BJ)": 1.58, "CCSD(T)": 1.38}, {"member": "e⁻ + Mo(C6H6)(CO)2 → Mo(C6H6)(CO)⁻ + CO", "ωB97M-V": 1.27, "PBE0-D3(BJ)": 1.47, "r²SCAN-D4": 1.52, "B2GP-PLYP-D3(BJ)": 1.36}, {"member": "e⁻ + Mo(C6H6)(CO)3 → Mo(C6H6)(CO)2⁻ + CO", "ωB97M-V": 1.02, "PBE0-D3(BJ)": 1.13, "r²SCAN-D4": 1.09, "B2GP-PLYP-D3(BJ)": 1.01}], "agreement": {"margin": 0.05, "all methods": {"on_each_member's_sign": {"agree": 3, "disagree": 0}, "on_each_pair's_order": {"agree": 3, "disagree": 0}}, "PBE0-D3(BJ) against ωB97M-V": {"on_each_member's_sign": {"agree": 3, "disagree": 0}, "on_each_pair's_order": {"agree": 3, "disagree": 0}, "mean_difference": 0.177, "mean_absolute_difference_as_percent_of_the_mean_size": 14.2, "mean_absolute_difference_in_changes_between_members_as_percent_of_their_mean_size": 25.6}, "r²SCAN-D4 against ωB97M-V": {"on_each_member's_sign": {"agree": 3, "disagree": 0}, "on_each_pair's_order": {"agree": 3, "disagree": 0}, "mean_difference": 0.233, "mean_absolute_difference_as_percent_of_the_mean_size": 18.7, "mean_absolute_difference_in_changes_between_members_as_percent_of_their_mean_size": 72.1}, "B2GP-PLYP-D3(BJ) against ωB97M-V": {"on_each_member's_sign": {"agree": 3, "disagree": 0}, "on_each_pair's_order": {"agree": 3, "disagree": 0}, "mean_difference": 0.07, "mean_absolute_difference_as_percent_of_the_mean_size": 6.1, "mean_absolute_difference_in_changes_between_members_as_percent_of_their_mean_size": 32.6}}}]}